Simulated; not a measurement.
{"title": "Diffusion of K through NbC, by Nb vacancies", "series": ["Guests in NbC, on the Nb site", "K in conducting carbides, on a metal's site"], "method": "Plane-wave PAW DFT in our DFT code, in a neutral periodic cell of the ideal crystal, of fixed size, at 0 K, with no zero-point energy or spin–orbit coupling. The learned potential PET-OMat-S 1.0 proposed starting structures, and gives none of the values. r²SCAN relaxed them with quicker settings: a 2×2×2 k-mesh, a smearing of 0.2 eV, coarser grids, larger cores for a host's late metals, and plane waves that fade out around 390 eV. r²SCAN's energies are single points at those structures, on a 5×5×5 mesh (interpolated from a coarser one) with that cutoff at 390 eV and a search for lower electronic and magnetic states, and are extrapolated from a smearing of 0.1 eV to none. PBEsol, RPBE and optB86b-vdW gave single points on the coarse mesh, with spin only where r²SCAN has moments and with those structures stretched to each one's own lattice, and take r²SCAN's correction for the mesh.", "search": "The potential found 44 forms and tried 207 paths between them. r²SCAN then made 38 relaxations, screened the saddles that could matter by single points, and made 36 climbing-image elastic bands, from bent starts. No saddle's vibrations were calculated. The search allows one vacancy, within 5.8 Å of the guest, and at most one host atom on a wrong site, so it leaves out clusters of vacancies. This is diffusion through the perfect lattice, while in a real film grain boundaries are often much faster.", "definitions": "The migration barrier is the highest saddle of the lowest path found on which the guest can travel without end, over the defect's lowest form. The pair has to travel as a whole, so the vacancy must also get round the guest, or leave it and come back. A binding energy is positive where the two attract. The activation energies are the highest saddle over the lone guest on its site, with and without the cost of making the vacancy, and hold at low temperature while few guests are paired. But where a vacancy costs less than the binding energy, most guests on these sites are paired in equilibrium, so the one with equilibrium vacancies counts from the pair, and equals the migration barrier. Clusters aren't allowed for. A guest that prefers another sort of site has to pay that difference too. A removed host atom goes to a reservoir at either of two limits. Each is where the host meets that pure element (body-centred cubic Nb; diamond) or, if that comes first, where the other element's vacancies cost nothing. Each method has its own limits, which are named as in r²SCAN. These are outer bounds, which ignore antisites, the host's other compounds and any that the guest would form. A relaxation volume is by how much the defect would swell a free crystal, and directions are on the conventional cell's three axes.", "known_errors": "Against measurements, the main method's activation energies with equilibrium vacancies, taken at a pure element's chemical potential or midway between the two and not at these records' narrower limits, were 51% off on average (2.25 eV, and at worst 101% too high, for Mo in MoSi₂) for 10 cases in TiC, ZrC, NbC, NiAl, MoSi₂, TiSi₂, CoSi₂ and TiN, and 9 were too high. That misses our mark for the values. The other functionals erred alike. The cell's size and the search's limits explain a part. The rest, which wasn't tested, is probably that real samples are off stoichiometry, and diffuse by clusters of defects or along boundaries. So diffusion in a real film may be many decades faster. The barrier wasn't checked apart from the other terms. In tests, a final mesh 1.6 times as dense moved 9 barriers by 0.01 eV on average (0.4% of their size, and 0.03 eV at most), and 21 vacancies' formation energies by 0.03 eV on average (1.4% of their size, and 0.13 eV at most). Cells of twice the size moved 14 barriers by 0.09 eV on average (3.0% of their size, and 0.39 eV at most), and 12 vacancies' formation energies by 0.07 eV on average (2.3% of their size, and 0.29 eV at most). VASP in our DFT code's place moved 7 barriers by 0.01 eV on average (0.3% of their size, and 0.02 eV at most), and 4 vacancies' formation energies by 0.01 eV on average (0.3% of their size, and 0.02 eV at most). The search can miss a lower path or form. Of 53 routes that a test searched again, twice as hard and with other potentials, 4 ended with a saddle or a resting form over 0.1 eV lower, and 2 with one that much higher, by up to 23% of the barrier. Binding energies are less sure in proportion. The denser mesh moved 7 of them by 0.03 eV on average (9% of their size, and 0.06 eV at most), and the larger cells moved 10 by 0.04 eV (10%, and 0.14 eV at most).", "doubts": ["Some of these results are doubtful; see the notes after them."], "host": {"name": "NbC", "structure": "rock salt", "space_group": "Fm-3m (225)", "r²SCAN lattice constants, Å": [4.482, 4.482, 4.482], "r²SCAN bulk modulus, GPa": 311, "supercell": "128 sites, at least 12.68 Å from their images", "formation energy, eV per atom": {"r²SCAN": -0.69, "PBEsol": -0.63, "RPBE": -0.61, "optB86b-vdW": -0.65}, "r²SCAN mean Bader charges, e": {"Nb": 1.85, "C": -1.85}, "r²SCAN chemical potentials, in eV from the pure elements'": {"Nb-rich (where C vacancies cost nothing)": {"Nb": -1.32, "C": -0.06}, "C-rich": {"Nb": -1.38, "C": 0.0}}}, "values": {"migration barrier, eV": {"r²SCAN": 4.27, "PBEsol": 4.49, "RPBE": 4.29, "optB86b-vdW": 4.19}, "vacancy's formation energy, eV": {"against pure Nb": {"r²SCAN": 4.43, "PBEsol": 4.94, "RPBE": 4.22, "optB86b-vdW": 4.68}, "Nb-rich (where C vacancies cost nothing)": {"r²SCAN": 3.11, "optB86b-vdW": 3.5}, "C-rich": {"r²SCAN": 3.04, "optB86b-vdW": 3.38}}, "activation energy with equilibrium vacancies, eV": {"Nb-rich (where C vacancies cost nothing)": {"r²SCAN": 7.02, "optB86b-vdW": 7.18}, "C-rich": {"r²SCAN": 6.95, "optB86b-vdW": 7.05}}, "binding energy of the lowest pair, eV": {"r²SCAN": 0.36, "PBEsol": 1.1, "RPBE": 0.92, "optB86b-vdW": 0.51}, "activation energy at a fixed concentration of vacancies, eV": {"r²SCAN": 3.91, "PBEsol": 3.39, "RPBE": 3.37, "optB86b-vdW": 3.67}, "r²SCAN binding energy of a pair 4.48 Å apart, partly with the quicker settings, eV": -0.49, "the path's highest hop that moves the guest": {"in which": "the guest moves 1.87 Å, an atom of C moves 1.83 Å and an atom of C moves 1.83 Å", "its top over the lowest pair, eV": {"r²SCAN": 2.93, "PBEsol": 3.78, "RPBE": 3.18, "optB86b-vdW": 3.2}}, "directions": "That barrier is for travel in all three dimensions.", "agreement": "r²SCAN, PBEsol, RPBE and optB86b-vdW put the migration barrier from 4.19 to 4.49 eV, a spread of 7% of r²SCAN's value."}, "rates": {"about": "Each is log₁₀ of a rate in s⁻¹, as ν exp(−E/kT) with that functional's energy. ν is 23 THz, the frequency in a sine-shaped well of the limiting hop's r²SCAN height, length and mass. That leaves out the entropy and the number of equivalent hops, which can add two or more decades, and an error of 0.1 eV is 0.75 decades at 400 °C.", "one pair's passages over the highest saddle": {"100 °C": {"r²SCAN": -44.4, "PBEsol": -47.3, "RPBE": -44.6, "optB86b-vdW": -43.2}, "400 °C": {"r²SCAN": -18.6, "PBEsol": -20.3, "RPBE": -18.8, "optB86b-vdW": -18.0}, "800 °C": {"r²SCAN": -6.7, "PBEsol": -7.7, "RPBE": -6.8, "optB86b-vdW": -6.3}}}, "the lowest form, in r²SCAN": {"form": "The guest is on a site of Nb, 0.67 Å from its centre. Empty or shared sites: C (1.8 Å from the guest), C (1.8 Å from the guest), Nb (2.5 Å from the guest), C (3.4 Å from the guest). An atom of C (2.6 Å from the guest) lies off the sites, 1.41 Å from an atom of C. An atom of C (3.0 Å from the guest) lies off the sites, 1.41 Å from an atom of C. An atom of C (3.0 Å from the guest) lies off the sites, 1.41 Å from an atom of C.", "guest's nearest atoms' distances, Å": {"C": [2.47, 2.5, 2.64, 2.78, 2.78, 3.05, 3.05], "Nb": [3.04, 3.04, 3.06, 3.06]}, "guest's Bader charge, e": 0.62, "guest's Bader volume, Å³": 14.1, "guest's moment, μB": 0.0, "relaxation volume, Å³": 6.5, "atoms around the guest (x y z from it, Å)": "C 2.38 -0.48 -0.48; C -2.40 -0.47 -0.48; C -1.30 1.63 1.63; C -0.03 -2.74 -0.45; C -0.03 -0.45 -2.75; Nb 2.44 -0.44 1.76; Nb 2.44 1.76 -0.45; C -0.68 1.08 2.77; C -0.68 2.77 1.08; Nb -2.41 -0.46 1.83; Nb -2.41 1.83 -0.46; C 2.24 1.73 1.73; Nb -0.02 -2.87 1.73; Nb -0.02 1.74 -2.87; Nb 2.16 -2.66 -0.46; Nb 2.16 -0.45 -2.66; Nb -2.22 -2.65 -0.45; Nb -2.22 -0.45 -2.65"}, "the highest saddle, in r²SCAN": {"on a hop in which": "an atom of C moves 1.07 Å", "guest's nearest atoms' distances, Å": {"C": [2.44, 2.46, 2.6, 2.7, 2.89, 3.04], "Nb": [2.85, 3.05, 3.07, 3.16]}, "guest's Bader charge, e": 0.59, "guest's Bader volume, Å³": 13.4, "guest's moment, μB": 0.0, "relaxation volume, Å³": 7.5, "atoms around the guest (x y z from it, Å)": "C -0.27 -0.41 -2.39; C -0.27 -0.43 2.40; C -2.57 -0.37 0.00; C -0.28 -2.68 -0.01; Nb 2.58 1.21 0.15; C 2.76 -0.85 0.01; C 1.28 2.64 -0.80; Nb -0.25 1.81 2.44; Nb -0.31 1.90 -2.39; Nb 2.03 -0.45 -2.38; Nb 2.02 -0.49 2.43; Nb -2.66 1.81 0.01; C 1.95 1.83 -1.91; Nb 1.88 -2.75 0.01; Nb -2.47 -0.38 -2.21; Nb -2.48 -0.38 2.20; Nb -0.27 -2.60 -2.21; Nb -0.28 -2.60 2.21; C 1.99 1.75 2.23"}, "path": {"about": "Energies here are r²SCAN's with the quicker settings, over form A, which is the lowest with the final ones. These hops can be repeated without end, and each round advances the guest by 2.24 Å along [0 0 1] on average.", "forms": {"A": {"energy, eV": 0.0, "form": "The guest is on a site of Nb, 0.67 Å from its centre. Empty or shared sites: C (1.8 Å from the guest), C (1.8 Å from the guest), Nb (2.5 Å from the guest), C (3.4 Å from the guest). An atom of C (2.6 Å from the guest) lies off the sites, 1.41 Å from an atom of C. An atom of C (3.0 Å from the guest) lies off the sites, 1.41 Å from an atom of C. An atom of C (3.0 Å from the guest) lies off the sites, 1.41 Å from an atom of C."}, "B": {"energy, eV": 0.62, "form": "The guest lies off the sites, 0.72 Å from the nearest. Empty or shared sites: Nb (0.7 Å from the guest), C (1.8 Å from the guest), C (1.8 Å from the guest), Nb (2.4 Å from the guest). An atom of C (2.8 Å from the guest) lies off the sites, 1.49 Å from an atom of C. An atom of C (2.8 Å from the guest) lies off the sites, 1.49 Å from an atom of C."}, "C": {"energy, eV": 0.42, "form": "The guest lies off the sites, 0.83 Å from the nearest. Empty or shared sites: Nb (0.8 Å from the guest), C (1.7 Å from the guest), C (1.8 Å from the guest), Nb (2.3 Å from the guest). An atom of C (2.9 Å from the guest) lies off the sites, 1.45 Å from an atom of C. An atom of C (3.0 Å from the guest) lies off the sites, 1.39 Å from an atom of C."}, "D": {"energy, eV": 0.5, "form": "The guest lies off the sites, 0.72 Å from the nearest. Empty or shared sites: Nb (0.7 Å from the guest), C (1.8 Å from the guest), C (1.8 Å from the guest), Nb (2.4 Å from the guest). An atom of C (2.8 Å from the guest) lies off the sites, 1.53 Å from an atom of C. An atom of C (2.9 Å from the guest) lies off the sites, 1.45 Å from an atom of C."}, "E": {"energy, eV": 0.15, "form": "The guest is on a site of Nb, 0.45 Å from its centre. Empty or shared sites: C (1.9 Å from the guest), C (2.0 Å from the guest), C (3.5 Å from the guest). An atom of C (2.9 Å from the guest) stands on a site of Nb. An atom of C (2.5 Å from the guest) lies off the sites, 1.39 Å from an atom of C. An atom of C (3.0 Å from the guest) lies off the sites, 1.48 Å from an atom of C."}, "F": {"energy, eV": 0.61, "form": "The guest is on a site of Nb, 0.56 Å from its centre. Empty or shared sites: C (1.8 Å from the guest), C (2.0 Å from the guest), Nb (2.6 Å from the guest). An atom of C (2.6 Å from the guest) lies off the sites, 1.42 Å from an atom of C. An atom of C (2.6 Å from the guest) lies off the sites, 1.42 Å from an atom of C."}, "G": {"energy, eV": 0.17, "form": "The guest lies off the sites, 0.75 Å from the nearest. Empty or shared sites: Nb (0.8 Å from the guest), C (1.5 Å from the guest), Nb (2.6 Å from the guest). An atom of C (2.8 Å from the guest) lies off the sites, 1.48 Å from an atom of C."}, "H": {"energy, eV": 0.67, "form": "The guest lies off the sites, 0.83 Å from the nearest. Empty or shared sites: Nb (0.8 Å from the guest), C (1.5 Å from the guest), Nb (2.5 Å from the guest). An atom of C (3.2 Å from the guest) lies off the sites, 1.34 Å from an atom of C."}, "I": {"energy, eV": 0.36, "form": "The guest lies off the sites, 0.83 Å from the nearest. Empty or shared sites: Nb (0.8 Å from the guest), C (1.5 Å from the guest), Nb (2.5 Å from the guest). An atom of C (3.3 Å from the guest) lies off the sites, 1.47 Å from an atom of C."}, "J": {"energy, eV": 0.18, "form": "The guest lies off the sites, 0.76 Å from the nearest. Empty or shared sites: Nb (0.8 Å from the guest), C (1.5 Å from the guest), Nb (2.5 Å from the guest). An atom of C (2.9 Å from the guest) lies off the sites, 1.39 Å from an atom of C."}, "K": {"energy, eV": 2.23, "form": "The guest lies off the sites, 0.81 Å from the nearest. Empty or shared sites: Nb (0.8 Å from the guest), C (1.8 Å from the guest), C (1.8 Å from the guest), Nb (2.4 Å from the guest). An atom of C (2.8 Å from the guest) lies off the sites, 1.4 Å from an atom of C. An atom of C (3.6 Å from the guest) lies off the sites, 1.53 Å from an atom of C."}, "L": {"energy, eV": 3.15, "form": "The guest is on a site of Nb, 0.56 Å from its centre. Empty or shared sites: C (1.8 Å from the guest), C (2.0 Å from the guest), Nb (2.6 Å from the guest), Nb (4.2 Å from the guest). An atom of C (2.9 Å from the guest) lies off the sites, 1.46 Å from an atom of C. An atom of Nb (2.9 Å from the guest) lies off the sites, 1.97 Å from an atom of C. An atom of C (3.9 Å from the guest) lies off the sites, 1.45 Å from an atom of C."}, "M": {"energy, eV": 3.77, "form": "The guest is on a site of Nb, 0.5 Å from its centre. Empty or shared sites: C (1.9 Å from the guest), C (2.0 Å from the guest), Nb (2.7 Å from the guest), Nb (4.2 Å from the guest). An atom of Nb (2.8 Å from the guest) lies off the sites, 1.94 Å from an atom of C. An atom of C (3.0 Å from the guest) lies off the sites, 1.51 Å from an atom of C. An atom of C (3.3 Å from the guest) lies off the sites, 1.4 Å from an atom of C."}, "N": {"energy, eV": 2.85, "form": "The guest is on a site of Nb, 0.49 Å from its centre. Empty or shared sites: C (1.8 Å from the guest), Nb (4.5 Å from the guest). An atom of C (3.2 Å from the guest) lies off the sites, 1.53 Å from an atom of C."}, "O": {"energy, eV": 0.86, "form": "The guest is on a site of Nb, 0.0 Å from its centre. Empty site: Nb (4.5 Å from the guest)."}, "P": {"energy, eV": 0.13, "form": "The guest lies off the sites, 0.76 Å from the nearest. Empty or shared sites: Nb (0.8 Å from the guest), C (1.5 Å from the guest), Nb (2.6 Å from the guest). An atom of C (2.9 Å from the guest) lies off the sites, 1.34 Å from an atom of C."}}, "hops": [{"from": "A", "to": "B", "in which": "an atom of C moves 0.78 Å", "top, eV": 0.84}, {"from": "B", "to": "C", "in which": "an atom of C moves 0.59 Å and an atom of C moves 0.58 Å", "top, eV": 0.65}, {"from": "C", "to": "D", "in which": "an atom of C moves 0.8 Å", "top, eV": 0.65}, {"from": "D", "to": "E", "in which": "an atom of C moves 1.04 Å", "top, eV": 0.76}, {"from": "E", "to": "F", "in which": "an atom of C moves 0.97 Å", "top, eV": 0.84}, {"from": "F", "to": "G", "in which": "an atom of C moves 1.48 Å", "top, eV": 1.38}, {"from": "G", "to": "H", "in which": "an atom of C moves 0.72 Å", "top, eV": 0.77}, {"from": "H", "to": "I", "in which": "an atom of C moves 0.63 Å and an atom of C moves 0.51 Å", "top, eV": 0.84}, {"from": "I", "to": "J", "in which": "an atom of C moves 1.1 Å", "top, eV": 0.78}, {"from": "J", "to": "K", "in which": "an atom of C moves 1.79 Å", "top, eV": 2.43}, {"from": "K", "to": "L", "in which": "an atom of Nb moves 1.96 Å", "top, eV": 3.39}, {"from": "L", "to": "M", "in which": "an atom of C moves 0.84 Å", "top, eV": 3.77}, {"from": "M", "to": "N", "in which": "an atom of C moves 1.07 Å", "top, eV": 4.32}, {"from": "N", "to": "O", "in which": "an atom of C moves 1.92 Å", "top, eV": 3.25}, {"from": "O", "to": "N", "in which": "an atom of C moves 1.92 Å", "top, eV": 3.25}, {"from": "N", "to": "M", "in which": "an atom of C moves 1.07 Å", "top, eV": 4.32}, {"from": "M", "to": "L", "in which": "an atom of C moves 0.84 Å", "top, eV": 3.77}, {"from": "L", "to": "K", "in which": "an atom of Nb moves 1.96 Å", "top, eV": 3.39}, {"from": "K", "to": "J", "in which": "an atom of C moves 1.79 Å", "top, eV": 2.43}, {"from": "J", "to": "I", "in which": "an atom of C moves 1.1 Å", "top, eV": 0.78}, {"from": "I", "to": "H", "in which": "an atom of C moves 0.63 Å and an atom of C moves 0.51 Å", "top, eV": 0.84}, {"from": "H", "to": "G", "in which": "an atom of C moves 0.72 Å", "top, eV": 0.77}, {"from": "G", "to": "P", "in which": "an atom of C moves 0.65 Å and an atom of C moves 0.61 Å", "top, eV": 0.5}, {"from": "P", "to": "P", "in which": "the guest moves 1.87 Å, an atom of C moves 1.83 Å and an atom of C moves 1.83 Å", "top, eV": 3.08}, {"from": "P", "to": "G", "in which": "an atom of C moves 0.65 Å and an atom of C moves 0.61 Å", "top, eV": 0.5}, {"from": "G", "to": "F", "in which": "an atom of C moves 1.48 Å", "top, eV": 1.38}, {"from": "F", "to": "E", "in which": "an atom of C moves 0.97 Å", "top, eV": 0.84}, {"from": "E", "to": "D", "in which": "an atom of C moves 1.04 Å", "top, eV": 0.76}, {"from": "D", "to": "C", "in which": "an atom of C moves 0.8 Å", "top, eV": 0.65}, {"from": "C", "to": "B", "in which": "an atom of C moves 0.59 Å and an atom of C moves 0.58 Å", "top, eV": 0.65}, {"from": "B", "to": "A", "in which": "an atom of C moves 0.78 Å", "top, eV": 0.84}]}, "notes_on_the_results": {"doubts": ["In PBEsol and RPBE, unlike r²SCAN, this ideal crystal would gain by forming vacancies or its elements at any chemical potentials, so they have no values at the limits. In PBEsol that may come only from a slight distortion of the perfect supercell.", "In r²SCAN the guest and a vacancy on the Nb sites still repel by 0.49 eV when 4.48 Å apart. If that comes from the cell's size, that site's solution, binding and activation energies are off by up to as much.", "A host atom's hop limits the path, and atoms can take wrong sites well under its top. Cycles with two host atoms on wrong sites weren't tried, so the barrier is an upper bound.", "The host's atoms are arranged otherwise in the lowest pair than round the lone vacancy. The other methods take r²SCAN's choice for each, which may itself make their binding energies differ."]}, "run_times": ["r²SCAN relaxation of the perfect supercell, in our DFT code (128 atoms): 99 s on 16 vCPUs (AMD EPYC).", "r²SCAN single points at the full cutoff, on the fine mesh with a search for lower electronic states, and on the coarse mesh, in our DFT code, 2 runs (127 to 128 atoms): 658 to 736 s each on 16 vCPUs (AMD EPYC).", "single points in PBEsol, RPBE, optB86b-vdW, in our DFT code, 2 runs (127 to 128 atoms): 96 s each on 8 vCPUs (AMD EPYC).", "relaxations of a reference crystal or molecule in each functional, in our DFT code, 8 runs (1 to 8 atoms): 4 to 15 s each on 8 vCPUs (AMD EPYC).", "a search for forms and paths with the learned potential PET-OMat-S 1.0, which only proposes structures (127 atoms): 2,201 s on 8 vCPUs (Intel Xeon).", "a stretch of the search for the lowest path, which is many r²SCAN relaxations and elastic bands, in our DFT code (127 atoms): 859 s on one H100.", "r²SCAN single points at the full cutoff, on the fine mesh with a search for lower electronic states, and on the coarse mesh, in our DFT code, 5 runs (127 to 128 atoms): 24 to 34 s each on one H100.", "single points in PBEsol, RPBE, optB86b-vdW, in our DFT code, 2 runs (127 to 128 atoms): 10 to 21 s each on one H100.", "a search for single sites' forms with the learned potential PET-OMat-S 1.0, which only proposes structures, 2 runs (127 to 128 atoms): 81 to 439 s each on 4 vCPUs (AMD EPYC).", "r²SCAN relaxations of one site, in our DFT code, 2 runs (127 to 128 atoms): 206 to 807 s each on 8 vCPUs (AMD EPYC, AMD EPYC 9755)."]}